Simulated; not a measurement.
{"material": "amorphous Si₉₂P₈ oxide", "family": "silicate glasses and oxynitrides", "design": {"base": "Si", "second": "P", "second_percent": 8, "third": null, "third_percent": 0, "fourth": null, "fourth_percent": 0, "nitrogen": 0}, "nominal_atomic_percent": {"O": 67.11, "P": 2.63, "Si": 30.26}, "method": "The learned potential PET-MAD-S 1.6 cooled 6 melts of about 100 atoms (starting temperature 4200 to 4500 K) at 93 to 99 K/ps, with its pressure corrected to DFT's, to 45% of their starting temperature, and then to 300 K in a few ps. r²SCAN+rVV10 then relaxed each glass's atoms and volume at 0 K. Springs kept the hot anions from pairing. So fast a quench leaves more disorder than a real glass has, and the composition may really crystallise or unmix. VASP then calculated the cells in r²SCAN+rVV10 at one k-point, without spin. A cell counts as relaxed if no force is over 0.15 eV/Å. A learned potential proposes how the ions follow a strain or a field, and directions in which it slides are pinned. That can leave one cell's modulus a fifth too high. The moduli are Voigt's averages, an upper bound. Neighbours are counted within 1.32 times the cation's usual distance to its three nearest anions, and their means are over the cations. The mean bond length averages each kind of bond's median. The formation energy is from the elements' crystals and molecules, whose runs had their own cutoff and k-meshes, with no correction. The electrons' responses are plain r²SCAN's. The spectrum is of independent electrons on a finer mesh, with the empty bands raised by HSE06's shift. Tauc's line is fitted where α is 30,000 to 200,000 per cm, and no gap is given where it ends well below the cells' lowest transitions. The index is at 633 nm, from ε∞ in a finite field, with that spectrum's dispersion.", "check_against_measurements": {"summary": "Against measurements on dense films and bulk glasses of oxides and oxynitrides, this method's mean error, and its root-mean-square error in a change, were: density 1% low and 5% (45 cases); Young's modulus 18% low and 21% (29 cases); index 1% high and 3% (34 cases); dielectric constant κ 3% low and 37% (76 cases); Tauc gap 13% low and 23% (31 cases, and 1 with no value). Over amorphous materials of all sorts, they were 1% high and 2% for 50 bond lengths, and 1% high and 13% for 53 coordination numbers. No formation energy or thermal conductivity was compared.", "properties": {"density": {"bar": "met", "least_change_taken_as_resolved": "12%"}, "Young's modulus": {"bar": "missed, with an error in a change of 21% (23% among films), against a bar of 11% and 64% for predicting no change", "least_change_taken_as_resolved": "26%"}, "refractive index": {"bar": "missed, with an error in a change of 4.1% among films, against a bar of 3.5% and 19% for predicting no change", "least_change_taken_as_resolved": "7%"}, "dielectric constant κ": {"bar": "missed, with an error in a change of 37% (45% among films), against a bar of 15% and 90% for predicting no change", "least_change_taken_as_resolved": "45%"}, "Tauc gap": {"bar": "missed, with an error in a change of 23%, against a bar of 9% and 39% for predicting no change", "least_change_taken_as_resolved": "26%"}, "mean bond length": {"bar": "missed, with an error in a change of 2.7% among films, against a bar of 2% and 22% for predicting no change", "least_change_taken_as_resolved": "4%"}, "mean coordination number": {"bar": "missed, with an error in a change of 13% (15% among films), against a bar of 10% and 69% for predicting no change", "least_change_taken_as_resolved": "17%"}}}, "density_g_per_cm3": {"mean": 2.212, "standard_error": 0.029, "cells": 6}, "youngs_modulus_gpa": {"mean": 59.764, "standard_error": 3.142, "cells": 6}, "refractive_index": {"mean": 1.461, "standard_error": 0.01, "cells": 4}, "static_dielectric_constant": {"mean": 3.8, "standard_error": 0.12, "cells": 4}, "tauc_gap_ev": {"mean": 7.417, "standard_error": 0.547, "cells": 4}, "mean_coordination": {"mean": 3.985, "standard_error": 0.007, "cells": 6}, "mean_bond_length_angstrom": {"mean": 1.614, "standard_error": 0.002, "cells": 6}, "formation_energy_ev_per_atom": {"mean": -2.895, "standard_error": 0.011, "cells": 6}, "reuss_lower_bound_on_youngs_modulus_gpa": 51.446, "neighbours": {"O": {"P": {"number": 0.151, "median_distance_angstrom": 1.555}, "Si": {"number": 1.802, "median_distance_angstrom": 1.619}}, "P": {"O": {"number": 3.812, "median_distance_angstrom": 1.555}}, "Si": {"O": {"number": 4.0, "median_distance_angstrom": 1.619}}}, "spectrum": {"note": "Near and below the gap it includes the defect states that so fast a quench leaves.", "photon_energy_ev": [6.4, 6.9, 7.4, 7.9, 8.4, 8.9, 9.4, 9.9, 10.4], "epsilon_2": [0.003, 0.01, 0.024, 0.062, 0.134, 0.225, 0.366, 0.657, 0.965]}, "notes_on_the_results": {"remarks": ["HSE06's highest filled and lowest empty levels at Γ, which may be a defect's, lie 6.72, 6.08, 6.53, 4.77 eV apart in the cells. It puts the six levels on each side of the gap 1.15 eV further apart, on average, than r²SCAN does.", "Tauc's line is fitted to the cells' mean r²SCAN spectrum of independent electrons, raised by that much, where α is 30,000 to 200,000 cm⁻¹. α first reaches 10,000 cm⁻¹ at 7.55 eV and 100,000 cm⁻¹ at 9.45 eV.", "The cells' own indices are 1.440, 1.462, 1.486, 1.454, and those cells' mean density is 2.209 g/cm³."]}, "run_times": ["melt and quench on the learned potential PET-MAD-S 1.6 (with VASP's single points, to correct its pressure), 6 runs (100 to 101 atoms): 3,804 to 4,743 s each on 4 vCPUs (AMD EPYC, Intel Xeon).", "r²SCAN+rVV10 relaxation in VASP, 6 runs (100 to 101 atoms): 264 to 509 s each on 16 vCPUs (AMD EPYC, Intel Xeon).", "r²SCAN response to a field in VASP, 4 runs (100 to 101 atoms): 1,006 to 1,829 s each on 16 vCPUs (AMD EPYC, Intel Xeon).", "r²SCAN response to a field in VASP (again, by damped steps, as the Born charges had missed their sum rule), 3 runs (100 to 101 atoms): 1,670 to 2,924 s each on 16 vCPUs (AMD EPYC).", "r²SCAN+rVV10 force constants in VASP, 4 runs (100 to 101 atoms): 435 to 717 s each on 16 vCPUs (AMD EPYC, Intel Xeon).", "r²SCAN+rVV10 elastic constants in VASP, 6 runs (100 to 101 atoms): 817 to 1,440 s each on 16 vCPUs (AMD EPYC).", "HSE06 levels in VASP, 4 runs (100 to 101 atoms): 117 to 159 s each on 16 vCPUs (AMD EPYC).", "r²SCAN optical spectrum in VASP, 4 runs (100 to 101 atoms): 419 to 1,061 s each on 16 vCPUs (AMD EPYC, Intel Xeon)."]}